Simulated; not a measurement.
{"material": "amorphous Sn₃₉Al₃₁Ga₃₀ oxide", "family": "amorphous oxide semiconductors", "design": {"base": "Sn", "second": "Ga", "second_percent": 30, "third": "Al", "third_percent": 31, "fourth": null, "fourth_percent": 0}, "nominal_atomic_percent": {"Al": 11.5, "Ga": 11.13, "O": 62.89, "Sn": 14.47}, "method": "One cell of this glass, which learned potentials quenched from the melt and DFT then relaxed. One cell's values scatter about the glass's. Springs kept the hot anions from pairing. So fast a quench leaves more disorder than a real glass has, and the composition may really crystallise or unmix. VASP then calculated the cells in r²SCAN+rVV10 at one k-point, without spin. A cell counts as relaxed if no force is over 0.15 eV/Å. A learned potential proposes how the ions follow a strain or a field, and directions in which it slides are pinned. That can leave one cell's modulus a fifth too high. The moduli are Voigt's averages, an upper bound. Neighbours are counted within 1.32 times the cation's usual distance to its three nearest anions, and their means are over the cations. The mean bond length averages each kind of bond's median. The formation energy is from the elements' crystals and molecules, whose runs had their own cutoff and k-meshes, with no correction. The electrons' responses are plain r²SCAN's. The spectrum is of independent electrons on a finer mesh, with the empty bands raised by HSE06's shift. Tauc's line is fitted where α is 30,000 to 200,000 per cm, and no gap is given where it ends well below the cells' lowest transitions. The index is at 633 nm, from ε∞ in a finite field, with that spectrum's dispersion.", "check_against_measurements": {"summary": "Against measurements on dense films and bulk glasses of oxides and oxynitrides, this method's mean error, and its root-mean-square error in a change, were: density 1% low and 5% (45 cases); Young's modulus 18% low and 21% (29 cases); index 1% high and 3% (34 cases); dielectric constant κ 3% low and 37% (76 cases); Tauc gap 13% low and 23% (31 cases, and 1 with no value). Over amorphous materials of all sorts, they were 1% high and 2% for 50 bond lengths, and 1% high and 13% for 53 coordination numbers. No formation energy or thermal conductivity was compared.", "properties": {"density": {"bar": "met", "least_change_taken_as_resolved": "12%"}, "Young's modulus": {"bar": "missed, with an error in a change of 21% (23% among films), against a bar of 11% and 64% for predicting no change", "least_change_taken_as_resolved": "26%"}, "refractive index": {"bar": "missed, with an error in a change of 4.1% among films, against a bar of 3.5% and 19% for predicting no change", "least_change_taken_as_resolved": "7%"}, "dielectric constant κ": {"bar": "missed, with an error in a change of 37% (45% among films), against a bar of 15% and 90% for predicting no change", "least_change_taken_as_resolved": "57%"}, "mean bond length": {"bar": "missed, with an error in a change of 2.7% among films, against a bar of 2% and 22% for predicting no change", "least_change_taken_as_resolved": "4%"}, "mean coordination number": {"bar": "missed, with an error in a change of 13% (15% among films), against a bar of 10% and 69% for predicting no change", "least_change_taken_as_resolved": "17%"}}}, "atoms_in_the_cell": {"Al": 11, "Ga": 11, "O": 61, "Sn": 14}, "density_g_per_cm3": 5.205, "youngs_modulus_gpa": 134.222, "mean_coordination": 5.083, "mean_bond_length_angstrom": 1.944, "formation_energy_ev_per_atom": -2.231, "static_dielectric_constant": 10.445, "refractive_index": 1.878, "bulk_modulus_gpa": 126.458, "shear_modulus_gpa": 50.723, "electronic_dielectric_constant": 3.421, "hse06_gap_between_levels_at_gamma_ev": 3.494, "failures": [], "structure_from_the_learned_potential": {"cubic_cell_side_angstrom": 10.574, "positions_angstrom": {"Al": [[8.219, 8.723, 8.287], [6.238, 4.611, 0.154], [9.535, 1.817, 9.337], [0.044, 2.381, 1.388], [8.81, 4.397, 9.994], [8.865, 6.21, 5.896], [2.525, 7.95, 3.555], [6.919, 7.042, 0.951], [6.226, 8.797, 3.565], [4.374, 6.01, 2.585], [6.55, 10.049, 6.113]], "Ga": [[1.506, 2.115, 7.885], [6.777, 0.87, 3.019], [6.806, 5.956, 7.671], [0.988, 4.357, 9.375], [2.882, 7.211, 0.37], [3.211, 9.958, 6.464], [10.253, 7.15, 10.367], [0.566, 10.244, 3.248], [9.522, 0.642, 6.344], [2.236, 8.021, 8.323], [2.149, 2.685, 3.353]], "O": [[8.842, 7.824, 5.004], [10.103, 6.629, 1.505], [5.539, 5.919, 1.213], [10.269, 0.948, 0.302], [7.736, 4.904, 6.455], [3.698, 8.92, 0.411], [3.547, 3.965, 7.073], [4.918, 0.25, 6.124], [1.442, 3.488, 1.71], [5.01, 3.261, 0.047], [1.454, 9.109, 7.086], [0.713, 1.476, 2.944], [5.133, 6.417, 7.049], [6.115, 8.399, 5.334], [6.697, 8.404, 10.469], [9.11, 5.513, 4.185], [10.46, 1.264, 7.911], [10.137, 5.581, 9.427], [7.399, 7.784, 2.513], [7.264, 10.229, 4.289], [2.285, 9.603, 2.739], [0.937, 3.885, 7.533], [0.725, 8.006, 3.961], [1.098, 3.834, 4.575], [9.189, 2.552, 5.574], [6.566, 9.305, 7.914], [0.052, 6.388, 6.292], [5.34, 10.193, 2.787], [8.214, 7.077, 7.585], [5.961, 3.002, 5.63], [0.039, 10.387, 5.054], [7.688, 0.842, 6.601], [7.363, 0.635, 1.292], [2.691, 1.174, 6.912], [1.401, 7.75, 9.953], [8.651, 3.239, 8.489], [5.38, 5.507, 4.094], [7.475, 3.322, 0.123], [9.265, 3.06, 2.278], [9.728, 9.425, 2.266], [3.67, 9.206, 8.113], [7.779, 5.742, 0.099], [2.74, 6.75, 2.107], [5.926, 2.282, 8.126], [2.409, 6.324, 7.592], [3.558, 2.536, 4.605], [8.127, 0.667, 9.453], [2.825, 6.18, 4.748], [3.314, 1.703, 1.9], [2.092, 2.608, 9.573], [5.929, 5.026, 8.985], [9.226, 8.632, 9.834], [10.224, 3.281, 10.329], [2.651, 5.057, 10.106], [9.309, 9.44, 7.118], [6.45, 2.612, 2.856], [4.988, 0.364, 10.307], [3.225, 8.658, 5.158], [4.668, 7.72, 3.259], [3.847, 4.261, 2.422], [4.13, 7.091, 9.526]], "Sn": [[1.681, 5.138, 6.079], [3.992, 5.378, 8.452], [9.4, 7.443, 3.105], [4.608, 7.081, 5.281], [7.568, 2.867, 6.855], [6.434, 1.717, 10.089], [3.143, 3.313, 0.656], [4.444, 2.162, 6.642], [5.14, 9.045, 9.436], [9.73, 3.646, 4.023], [5.126, 3.551, 3.87], [8.841, 10.142, 0.57], [0.034, 8.48, 5.871], [3.801, 10.424, 1.618]]}}, "structure_relaxed_by_dft": {"cubic_cell_side_angstrom": 10.57, "positions_angstrom": {"Al": [[8.234, 8.717, 8.263], [6.237, 4.617, 0.161], [9.522, 1.805, 9.337], [0.03, 2.369, 1.387], [8.807, 4.391, 9.993], [8.87, 6.211, 5.901], [2.521, 7.938, 3.546], [6.918, 7.05, 0.963], [6.223, 8.794, 3.574], [4.376, 6.018, 2.585], [6.554, 10.039, 6.115]], "Ga": [[1.504, 2.114, 7.883], [6.788, 0.877, 3.04], [6.814, 5.95, 7.669], [0.99, 4.351, 9.375], [2.894, 7.187, 0.364], [3.213, 9.956, 6.456], [10.246, 7.146, 10.359], [0.56, 10.221, 3.222], [9.517, 0.653, 6.327], [2.236, 8.029, 8.318], [2.142, 2.668, 3.352]], "O": [[8.836, 7.823, 5.006], [10.075, 6.615, 1.503], [5.539, 5.93, 1.212], [10.234, 0.928, 0.314], [7.743, 4.897, 6.442], [3.711, 8.904, 0.42], [3.55, 3.966, 7.061], [4.926, 0.251, 6.117], [1.435, 3.48, 1.708], [5.01, 3.27, 0.061], [1.453, 9.116, 7.075], [0.702, 1.466, 2.931], [5.139, 6.401, 7.041], [6.103, 8.397, 5.34], [6.702, 8.457, 10.533], [9.11, 5.514, 4.182], [10.452, 1.261, 7.912], [10.128, 5.572, 9.422], [7.388, 7.765, 2.535], [7.277, 10.215, 4.304], [2.286, 9.59, 2.721], [0.94, 3.889, 7.521], [0.719, 8.009, 3.943], [1.097, 3.837, 4.57], [9.183, 2.542, 5.563], [6.573, 9.282, 7.92], [0.067, 6.395, 6.28], [5.34, 10.198, 2.807], [8.229, 7.071, 7.571], [5.959, 3.013, 5.628], [0.042, 10.388, 5.034], [7.674, 0.843, 6.605], [7.352, 0.653, 1.301], [2.688, 1.178, 6.897], [1.402, 7.748, 9.953], [8.634, 3.231, 8.493], [5.374, 5.511, 4.098], [7.475, 3.33, 0.14], [9.245, 3.062, 2.276], [9.698, 9.404, 2.254], [3.684, 9.203, 8.109], [7.773, 5.753, 0.091], [2.741, 6.74, 2.11], [5.905, 2.277, 8.125], [2.426, 6.328, 7.58], [3.562, 2.529, 4.6], [8.105, 0.667, 9.448], [2.823, 6.18, 4.737], [3.313, 1.698, 1.899], [2.106, 2.616, 9.574], [5.934, 5.011, 8.984], [9.211, 8.621, 9.815], [10.215, 3.263, 10.328], [2.655, 5.074, 10.111], [9.309, 9.443, 7.1], [6.469, 2.63, 2.87], [4.984, 0.368, 10.313], [3.215, 8.652, 5.147], [4.665, 7.723, 3.256], [3.856, 4.271, 2.416], [4.167, 7.087, 9.52]], "Sn": [[1.688, 5.14, 6.072], [4.0, 5.374, 8.448], [9.39, 7.433, 3.109], [4.6, 7.082, 5.282], [7.561, 2.864, 6.852], [6.423, 1.729, 10.088], [3.142, 3.317, 0.666], [4.444, 2.162, 6.631], [5.149, 9.045, 9.443], [9.723, 3.646, 4.018], [5.125, 3.558, 3.867], [8.79, 10.119, 0.563], [0.036, 8.487, 5.855], [3.811, 10.413, 1.621]]}}, "run_times": ["melt and quench on the learned potential PET-MAD-S 1.6 (with VASP's single points, to correct its pressure), 6 runs (97 to 100 atoms): 1,834 to 3,491 s each on 16 vCPUs (AMD EPYC, Intel Xeon).", "r²SCAN+rVV10 relaxation in VASP, 6 runs (97 to 100 atoms): 470 to 1,840 s each on 16 vCPUs (AMD EPYC, Intel Xeon).", "r²SCAN response to a field in VASP, 4 runs (97 atoms): 855 to 2,217 s each on 16 vCPUs (AMD EPYC, Intel Xeon).", "r²SCAN+rVV10 force constants in VASP, 4 runs (97 atoms): 1,038 to 1,513 s each on 16 vCPUs (AMD EPYC, Intel Xeon).", "r²SCAN+rVV10 elastic constants in VASP, 6 runs (97 to 100 atoms): 1,390 to 3,727 s each on 16 vCPUs (AMD EPYC, Intel Xeon).", "HSE06 levels in VASP, 4 runs (97 atoms): 227 to 609 s each on 16 vCPUs (AMD EPYC, Intel Xeon).", "r²SCAN optical spectrum in VASP, 4 runs (97 atoms): 968 to 2,102 s each on 16 vCPUs (AMD EPYC, Intel Xeon)."]}